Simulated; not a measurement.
{"film": "amorphous InGaZnO₄ (cooled at 3 K/ps)", "defect": "one added H", "method": "Plane-wave PAW DFT in VASP 6.6.1, with the potentials In_d, Ga_d_GW, Zn, O and H, at 450 eV, in a periodic amorphous cell of about 72 metal atoms, made self-consistent at the one k-point (¼, ¼, ¼). Each run begins with a rough one in PBEsol, which in a charged cell gives a BRMIX warning, as it starts from neutral atoms. Every run is a single point at a structure that r²SCAN relaxed in our DFT code, in a cell that a learned potential had quenched. A defect's structure is a minimum from a search about one site. It needn't be the lowest there, nor its charge the stable one. The cell has one defect for about 100 O, and a uniform background cancels any charge. Its O are matched to the perfect film's by the least movement, which also names any vacant site, and a distance from the defect is from the nearest of that site and its H. r²SCAN and LAK are meta-GGAs, and HSE06 is a screened hybrid. A quadrupole coupling, as NMR sees it, is C_Q = eQV_zz/h, where V_zz is the largest principal value in size of the electric field gradient at the nucleus, with the atoms at rest and no spin. η is that tensor's asymmetry, from 0 to 1, and near 1 the sign of C_Q means little. Q is 2.85783 for ²H, −25.58 for ¹⁷O, 772 for ¹¹⁵In, 107 for ⁷¹Ga and 122 for ⁶⁷Zn, in mb (Pyykkö, Mol. Phys. 116, 1328, 2018), the last good to 8%. The cores are frozen, so their polarisation is left out. The atoms described are any H, any hydroxyl's O, the nearest metal to any H on metal and, where electrons are trapped, the nearby metal or pair of metals whose spheres gain most s electrons in r²SCAN. Beside an H, those must also match the metals that hold the electrons in our DFT code. If that leaves no O or no metal, the most changed one is added, which is that within 4 Å whose 1s level the defect moves most, up or down. In, Ga and Zn count as bonded to O within 2.65, 2.35 and 2.5 Å, and to H within 2.45, 2.2 and 2.25, and H to O within 1.3.", "film's_making": "The film is modelled by 8 cubic, periodic and stoichiometric cells of 168 atoms, with no surface and no hydrogen of their own. A learned potential cooled each from a melt, at 3 K/ps from 1,900 to 700 K, at no pressure. r²SCAN relaxed the cells to zero pressure, though a cube keeps a shear stress of about 1 GPa, and aged them: it put a vacancy (neutral, and +2) or a proton at each O, or a hydride beside each metal atom, relaxed, undid that and relaxed again, and kept any form that was over 0.04 eV lower with no O–O or metal–metal bond. A wider search can still find lower ones. A sputtered or ALD film isn't made so, and its structure may differ.", "known_errors": "Against PySCF's r²SCAN with all electrons in 11 small molecules, the gradients at In, Ga and Zn were on average 10 to 12% too small with the usual potentials, and 2 to 4% with semicore ones, which free the next s and p shells. With either they were about 4% too small at O, and 3% too large at H. In four cells of amorphous InGaZnO₄, semicore potentials raised In's by 10%, Ga's by 9% and Zn's by 4%. No value here is corrected for that. In five defects' cells with the usual potentials, a cutoff of 600 eV or four k-points moved an element's in r²SCAN by under 1% on average. No larger cell was tried, and no second code has repeated a film.", "lab_check": "Against seven measured couplings of Zn, Ga and O in crystalline oxides and hydroxides, r²SCAN's median miss was 20%, which misses our bar of 15%, LAK's 20% and HSE06's 18%. r²SCAN's were 20 to 26% too small at three Ga, 43% at the one Zn, and up to 17% too large at three O. With semicore potentials, which we tried afterwards, its median miss was 18%. We found none at In or H, or in a film.", "series": "Quadrupole couplings: added H atoms in amorphous InGaZnO₄ (cooled at 3 K/ps)", "cell": {"name": "cell 6, site 148", "atoms_with_no_defect": "In24 Ga24 Zn24 O96", "side_Å": 12.9, "film's_density_g/cm³": 5.88}, "charge": "+1", "hydrogen_is": "a hydroxyl", "atoms_within_4_Å_of_the_defect_or_described_below,_by_their_numbers_in_this_cell,_xyz_in_Å": "H 168: 0.00 0.00 0.00; O 79: 0.09 -0.93 0.30; O 117: 0.07 1.93 -0.30; Ga 38: 1.62 -1.79 -0.27; Zn 60: -1.19 -1.31 1.82; O 145: -1.04 0.88 2.26; In 18: 0.56 2.16 1.79; Zn 56: 1.91 2.14 -1.00; O 108: 3.14 -0.80 0.30; Ga 37: -1.45 2.92 -0.51; O 127: 2.51 2.03 0.82; O 150: 1.69 0.45 2.88; O 162: -2.13 -2.15 -1.69; Ga 27: 3.06 0.53 1.66; O 115: 2.19 -1.92 -1.99; Zn 62: -2.97 1.03 1.69; O 151: -3.15 -0.84 1.45; O 148: 2.53 0.98 -2.41; Ga 26: -3.19 -1.75 -0.16; O 98: -2.00 2.09 -2.27; O 128: -1.99 -3.06 0.76; O 149: 1.46 -3.50 0.40; O 142: -3.03 2.36 0.32", "nuclei": [{"nucleus": "²H of atom 168", "is": "a hydroxyl's H", "neighbours_(and_how_many_O_each_metal_has)": "nearest O at 0.983 and 1.95 Å; its O has Ga at 1.84 Å (4 O), Zn at 2.02 Å (5 O)", "C_Q_MHz": {"r²SCAN": 0.238, "LAK": 0.237, "HSE06": 0.238}, "η": {"r²SCAN": 0.1, "LAK": 0.1, "HSE06": 0.1}}, {"nucleus": "¹⁷O of atom 79", "is": "a hydroxyl's O", "neighbours_(and_how_many_O_each_metal_has)": "Ga at 1.84 Å (4 O), Zn at 2.02 Å (5 O); H at 0.983 Å", "from_the_defect_Å": 0.98, "in_the_perfect_film": "Ga at 1.81 Å (4 O), Zn at 1.97 Å (4 O), Zn at 2.04 Å (5 O)", "moved_from_there_Å": 0.38, "in_the_perfect_film_in_r²SCAN": {"C_Q_MHz": -5.79, "η": 0.8}, "C_Q_MHz": {"r²SCAN": 7.41, "LAK": 7.14, "HSE06": 7.55}, "η": {"r²SCAN": 0.59, "LAK": 0.67, "HSE06": 0.58}}, {"nucleus": "⁷¹Ga of atom 38", "is": "the most changed metal within 4 Å", "neighbours": "O at 1.81, 1.84, 1.85 and 1.91 Å; nearest metal In at 3.10 Å", "from_the_defect_Å": 2.43, "in_the_perfect_film": "O at 1.81, 1.84, 1.89 and 1.96 Å; nearest metal Ga at 3.14 Å", "moved_from_there_Å": 0.31, "in_the_perfect_film_in_r²SCAN": {"C_Q_MHz": -25.9, "η": 0.46}, "C_Q_MHz": {"r²SCAN": -16.3, "LAK": -16.2, "HSE06": -17.1}, "η": {"r²SCAN": 0.92, "LAK": 0.93, "HSE06": 0.92}}], "other_atoms_within_4_Å": {"columns": "the atom (and its neighbours), its distance from the defect in Å, C_Q in MHz in the perfect film in r²SCAN, the same here in r²SCAN, LAK and HSE06, and η here in r²SCAN", "rows": ["O 117 (InGaZn, was InGaZn2) 1.95 2.57 2.80 2.54 2.94 0.92", "Zn 60 (5 O, was 4 O) 2.54 -27.2 -19.2 -19.4 -20.1 0.66", "O 145 (In2Zn2, was In3Zn) 2.64 -2.62 3.18 2.98 3.34 0.87", "In 18 (6 O) 2.86 238 194 193 203 0.78", "Zn 56 (4 O) 3.04 -16.6 -16.2 -16.3 -17.0 0.46", "O 108 (In2Ga2) 3.26 2.58 2.41 2.29 2.49 0.92", "Ga 37 (5 O) 3.30 -16.1 17.2 17.6 17.9 0.73", "O 127 (InGaZn) 3.34 3.41 3.37 3.19 3.52 0.52", "O 150 (InGa2) 3.37 -4.15 -4.13 -3.87 -4.31 0.82", "O 162 (In2Ga) 3.47 3.72 3.91 3.57 4.09 0.49", "Ga 27 (4 O) 3.52 10.6 12.7 12.6 13.4 0.92", "O 115 (InGaZn) 3.52 5.33 5.01 4.57 5.26 0.21", "Zn 62 (5 O) 3.57 11.3 18.6 19.0 19.1 0.97", "O 151 (InGaZn2) 3.57 4.47 3.42 3.25 3.54 0.72", "O 148 (InGaZn) 3.62 5.84 5.97 5.51 6.20 0.35", "Ga 26 (5 O) 3.64 -17.2 -16.9 -17.0 -17.6 0.94", "O 98 (Ga2Zn2) 3.67 3.37 3.26 2.98 3.40 0.93", "O 128 (In2GaZn) 3.72 -1.86 -1.68 -1.51 -1.80 0.60", "O 149 (Ga2Zn) 3.82 4.60 4.43 4.06 4.63 0.16", "O 142 (InGaZn2) 3.85 -2.23 -3.54 -3.40 -3.69 0.78"]}, "run_times": ["r²SCAN ground state, with core levels and field gradients, in VASP, 2 runs (168 to 169 atoms): 799 to 802 s each on 16 vCPUs (AMD EPYC).", "LAK ground state, with core levels and field gradients, in VASP (169 atoms): 1,297 s on 16 vCPUs (AMD EPYC).", "HSE06 ground state, with core levels and field gradients, in VASP (169 atoms): 4,183 s on 16 vCPUs (AMD EPYC)."]}